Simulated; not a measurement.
{"material": "amorphous AlTaO₄ on Ge", "family": "amorphous insulators on silicon, germanium and other cubic channels", "design": {"channel": "Ge", "host": "Ta", "guest": "Al", "share": 0.5, "nitrogen": 0}, "what": "one cell of amorphous AlTaO₄", "formula": "Al18Ta18O72", "method": "Quenched from the melt with the learned potential PET-MAD, which also gave the vibrations, and relaxed with its cell in r²SCAN (our DFT code). The gap with vibrations is from one snapshot, so its difference from the gap at rest is noisy. A gap is at Γ. It passes over one filled level for every 20 anions, and up to as many empty ones that are spread over fewer than ten atoms. The optical permittivity is from r²SCAN in VASP.", "check_against_measurements": {"summary": "This method failed its check, against internal photoemission from one group on 12 channels and photoemission from seven groups on silicon. Between channels, a change in the insulator's conduction edge over the channel's valence edge was 0.68 eV off (root mean square), where 0.5 was allowed and predicting no change gives 0.70. A change of insulator was 0.69 eV off for electrons, against 0.64, and 0.87 for holes, against 0.92. Without silica, both were about twice as far off as predicting no change. Against internal photoemission, the conduction edges of insulators other than silica lay 0.5 eV too low on silicon, on average, and 0.5 eV too high on germanium. Barriers for holes were 0.7 eV too high on average, and Al₂O₃'s and HfO₂'s on silicon 0.9 to 2.3 eV too high. Nine of the alloy channels weren't compared, SiGe among them. The channel's gap, which the barrier for electrons subtracts, is unchecked, as are the density, the permittivity and the bonds.", "properties": {}}, "caveats": ["By our own rule, a cell is partly crystallised if its cations' strongest Bragg peak is over half a perfect crystal's. Glassy ones have 0.15 to 0.4 of it, and some lie between.", "The hybrid's gaps of these glasses can miss those of real films by about 2 eV either way. Silica's is 9.9 eV against a measured 8.9 (Afanas'ev and Stesmans, 2000)."], "quench_ps": 13.8, "partly_crystallised": false, "density_g_cm3": 5.211, "optical_permittivity_zz": 3.258, "gap_ev": {"r2scan": 4.03, "hse06": 5.15, "dielectric_dependent_pbe0": 6.466, "dielectric_dependent_pbe0_with_vibrations": 6.315}, "cations": {"Al": {"anions_around": 4.5, "median_bond_angstrom": 1.792}, "Ta": {"anions_around": 5.5, "median_bond_angstrom": 1.933}}, "largest_force_left_ev_angstrom": 0.057, "structure_from_learned_potential": {"lattice_angstrom": [[11.606, 0.0, 0.0], [0.0, 11.606, 0.0], [0.0, 0.0, 11.606]], "sites_fractional": [["Ta", 0.4204, 0.5085, 0.3074], ["O", 0.8433, 0.5702, 0.2818], ["O", 0.5708, 0.4711, 0.9513], ["Ta", 0.4348, 0.3722, 0.8942], ["Al", 0.7857, 0.7108, 0.304], ["Ta", 0.9389, 0.5222, 0.1651], ["O", 0.0425, 0.1613, 0.1892], ["Ta", 0.2141, 0.5111, 0.0556], ["Al", 0.6873, 0.0279, 0.2081], ["O", 0.304, 0.7535, 0.6035], ["Al", 0.3653, 0.8952, 0.5204], ["O", 0.9687, 0.1211, 0.4696], ["O", 0.3388, 0.2648, 0.8241], ["Al", 0.2295, 0.982, 0.3424], ["Al", 0.1493, 0.3668, 0.6054], ["Al", 0.5092, 0.0414, 0.349], ["Ta", 0.9386, 0.6291, 0.9359], ["O", 0.0962, 0.518, 0.2241], ["Al", 0.3028, 0.2205, 0.0731], ["O", 0.9843, 0.0785, 0.7565], ["O", 0.0161, 0.2255, 0.9512], ["O", 0.2425, 0.2456, 0.5975], ["O", 0.3702, 0.1936, 0.2082], ["Ta", 0.0763, 0.0884, 0.9007], ["O", 0.5082, 0.3922, 0.2467], ["O", 0.9035, 0.7997, 0.3369], ["Al", 0.3235, 0.2312, 0.3474], ["O", 0.3343, 0.0075, 0.6192], ["O", 0.018, 0.3006, 0.6436], ["O", 0.8151, 0.647, 0.8303], ["O", 0.8254, 0.0216, 0.2664], ["O", 0.6687, 0.0865, 0.8044], ["O", 0.5975, 0.924, 0.2826], ["O", 0.4441, 0.1854, 0.4232], ["Ta", 0.5688, 0.0578, 0.9389], ["O", 0.0281, 0.9823, 0.012], ["O", 0.5668, 0.7042, 0.7751], ["O", 0.5273, 0.3879, 0.748], ["O", 0.8178, 0.5074, 0.0248], ["Al", 0.3309, 0.9758, 0.0741], ["O", 0.5811, 0.0308, 0.4902], ["O", 0.4894, 0.1648, 0.6797], ["O", 0.1414, 0.4706, 0.4925], ["O", 0.9319, 0.3642, 0.1468], ["Ta", 0.2132, 0.7772, 0.8826], ["O", 0.4252, 0.3124, 0.0468], ["O", 0.7892, 0.9652, 0.4921], ["O", 0.2163, 0.6693, 0.0078], ["O", 0.0558, 0.314, 0.3597], ["Al", 0.0609, 0.1681, 0.3452], ["O", 0.5206, 0.9163, 0.8851], ["O", 0.9946, 0.8997, 0.5404], ["Al", 0.0429, 0.2777, 0.0932], ["O", 0.7264, 0.8054, 0.6498], ["O", 0.2543, 0.9011, 0.9641], ["Ta", 0.3177, 0.1474, 0.6979], ["O", 0.1025, 0.6715, 0.5784], ["O", 0.9326, 0.6824, 0.0846], ["O", 0.0524, 0.7143, 0.8661], ["O", 0.4274, 0.5748, 0.6321], ["O", 0.6598, 0.2961, 0.0979], ["O", 0.7481, 0.3335, 0.8398], ["Al", 0.5033, 0.7674, 0.8973], ["O", 0.5561, 0.2326, 0.8955], ["O", 0.5866, 0.1376, 0.2491], ["O", 0.3135, 0.5875, 0.4204], ["O", 0.2125, 0.8862, 0.4647], ["O", 0.4202, 0.089, 0.0123], ["Ta", 0.6455, 0.2383, 0.7478], ["Ta", 0.9129, 0.9497, 0.3835], ["Ta", 0.2503, 0.5869, 0.5675], ["Ta", 0.7047, 0.3967, 0.9853], ["O", 0.4889, 0.6566, 0.2695], ["O", 0.7884, 0.1972, 0.6534], ["Al", 0.522, 0.2601, 0.1739], ["Ta", 0.5474, 0.7773, 0.178], ["O", 0.6813, 0.5584, 0.6331], ["Al", 0.1446, 0.4286, 0.3462], ["O", 0.4986, 0.8276, 0.5717], ["Al", 0.097, 0.0267, 0.1443], ["O", 0.1881, 0.3363, 0.0826], ["O", 0.3829, 0.9596, 0.3789], ["O", 0.7081, 0.7543, 0.1839], ["Al", 0.7094, 0.6778, 0.7282], ["O", 0.5181, 0.4811, 0.4469], ["O", 0.6154, 0.3019, 0.5754], ["Al", 0.5398, 0.1709, 0.5344], ["O", 0.314, 0.4784, 0.9304], ["O", 0.2301, 0.9649, 0.1898], ["O", 0.539, 0.7134, 0.0289], ["O", 0.2102, 0.1334, 0.3731], ["O", 0.3643, 0.7406, 0.8223], ["O", 0.2078, 0.0892, 0.801], ["O", 0.6698, 0.0258, 0.0564], ["Ta", 0.6632, 0.8668, 0.5186], ["O", 0.2278, 0.4736, 0.6824], ["O", 0.4373, 0.8866, 0.1297], ["O", 0.6922, 0.7448, 0.4217], ["Ta", 0.9393, 0.1649, 0.6262], ["Ta", 0.1238, 0.8292, 0.5921], ["Al", 0.4428, 0.7227, 0.6782], ["O", 0.2921, 0.3801, 0.3406], ["O", 0.2013, 0.1119, 0.033], ["O", 0.3211, 0.5308, 0.1708], ["O", 0.0611, 0.9909, 0.3096], ["O", 0.1535, 0.8632, 0.7476], ["O", 0.0448, 0.5096, 0.9941], ["Ta", 0.5575, 0.4677, 0.5995]]}, "structure_after_r2scan": {"lattice_angstrom": [[11.575, 0.125, -0.184], [0.125, 11.61, 0.199], [-0.184, 0.199, 11.613]], "sites_fractional": [["Ta", 0.4166, 0.5059, 0.3084], ["O", 0.8452, 0.5681, 0.2842], ["O", 0.5748, 0.4664, 0.9505], ["Ta", 0.4374, 0.3704, 0.8933], ["Al", 0.79, 0.7098, 0.31], ["Ta", 0.9318, 0.525, 0.1627], ["O", 0.0409, 0.1661, 0.1825], ["Ta", 0.214, 0.5067, 0.0488], ["Al", 0.6815, 0.0216, 0.2174], ["O", 0.3022, 0.7496, 0.6043], ["Al", 0.3655, 0.8994, 0.5215], ["O", 0.9643, 0.1244, 0.4637], ["O", 0.3416, 0.267, 0.8206], ["Al", 0.2277, 0.9862, 0.3419], ["Al", 0.1469, 0.3668, 0.6016], ["Al", 0.5078, 0.0473, 0.357], ["Ta", 0.9432, 0.6382, 0.9326], ["O", 0.0947, 0.5142, 0.2124], ["Al", 0.3059, 0.2176, 0.0699], ["O", 0.9933, 0.0758, 0.7498], ["O", 0.0196, 0.2269, 0.9403], ["O", 0.2421, 0.2452, 0.5952], ["O", 0.3689, 0.1928, 0.2099], ["Ta", 0.0798, 0.0882, 0.8989], ["O", 0.5057, 0.3896, 0.2518], ["O", 0.9076, 0.7987, 0.339], ["Al", 0.3212, 0.2311, 0.3454], ["O", 0.3358, 0.0077, 0.6212], ["O", 0.0164, 0.301, 0.6374], ["O", 0.8214, 0.6464, 0.8217], ["O", 0.8252, 0.0235, 0.2623], ["O", 0.6747, 0.083, 0.8178], ["O", 0.5988, 0.9224, 0.3057], ["O", 0.4442, 0.1888, 0.4267], ["Ta", 0.5654, 0.0536, 0.9432], ["O", 0.0279, 0.9853, 0.0124], ["O", 0.5692, 0.7037, 0.7767], ["O", 0.5319, 0.3849, 0.7512], ["O", 0.8091, 0.5249, 0.0269], ["Al", 0.3267, 0.9789, 0.0776], ["O", 0.5812, 0.0328, 0.4995], ["O", 0.4919, 0.1622, 0.6865], ["O", 0.1385, 0.4721, 0.4864], ["O", 0.9245, 0.3671, 0.1252], ["Ta", 0.2167, 0.781, 0.8829], ["O", 0.4275, 0.31, 0.0475], ["O", 0.7874, 0.9589, 0.4827], ["O", 0.2157, 0.6661, 0.0032], ["O", 0.0488, 0.3185, 0.3509], ["Al", 0.0548, 0.1723, 0.34], ["O", 0.5168, 0.9161, 0.8842], ["O", 0.997, 0.9048, 0.5401], ["Al", 0.04, 0.2814, 0.0814], ["O", 0.7234, 0.8068, 0.6453], ["O", 0.2579, 0.9004, 0.9663], ["Ta", 0.3203, 0.1459, 0.6997], ["O", 0.1024, 0.6727, 0.5756], ["O", 0.9392, 0.6806, 0.0867], ["O", 0.0487, 0.7357, 0.8697], ["O", 0.4273, 0.5717, 0.6339], ["O", 0.6626, 0.3001, 0.1084], ["O", 0.7513, 0.3269, 0.8539], ["Al", 0.5053, 0.7666, 0.8958], ["O", 0.5564, 0.2277, 0.901], ["O", 0.5848, 0.1354, 0.2528], ["O", 0.3103, 0.588, 0.4169], ["O", 0.2133, 0.8897, 0.4643], ["O", 0.4171, 0.0895, 0.0129], ["Ta", 0.6514, 0.2351, 0.7581], ["Ta", 0.9139, 0.9489, 0.3822], ["Ta", 0.2493, 0.5852, 0.5639], ["Ta", 0.7127, 0.3977, 0.9946], ["O", 0.4886, 0.6516, 0.2688], ["O", 0.791, 0.1955, 0.6606], ["Al", 0.5242, 0.2625, 0.1767], ["Ta", 0.547, 0.7742, 0.1803], ["O", 0.6812, 0.5581, 0.6344], ["Al", 0.1408, 0.4291, 0.342], ["O", 0.4967, 0.8216, 0.5665], ["Al", 0.0931, 0.0282, 0.1461], ["O", 0.1873, 0.3337, 0.0746], ["O", 0.3816, 0.9679, 0.3818], ["O", 0.7087, 0.7619, 0.1894], ["Al", 0.7092, 0.6779, 0.7232], ["O", 0.5129, 0.477, 0.4508], ["O", 0.6158, 0.2999, 0.5828], ["Al", 0.5401, 0.1716, 0.5421], ["O", 0.3136, 0.4764, 0.9267], ["O", 0.228, 0.9615, 0.1923], ["O", 0.5353, 0.7141, 0.0331], ["O", 0.2065, 0.1369, 0.3701], ["O", 0.3661, 0.7392, 0.8225], ["O", 0.2151, 0.0897, 0.8056], ["O", 0.6613, 0.0138, 0.0667], ["Ta", 0.6597, 0.8643, 0.5077], ["O", 0.2271, 0.4694, 0.6786], ["O", 0.44, 0.8922, 0.1388], ["O", 0.697, 0.7352, 0.4246], ["Ta", 0.9397, 0.166, 0.621], ["Ta", 0.1281, 0.8292, 0.5909], ["Al", 0.4427, 0.7187, 0.6777], ["O", 0.2886, 0.3799, 0.3399], ["O", 0.2039, 0.1089, 0.0344], ["O", 0.3203, 0.5272, 0.1661], ["O", 0.0597, 0.9943, 0.3076], ["O", 0.1607, 0.8669, 0.7436], ["O", 0.0442, 0.511, 0.9761], ["Ta", 0.5595, 0.4661, 0.6028]]}, "run_times": ["r²SCAN and HSE06 on the channel's crystal in our DFT code (8 atoms): 44 s on 16 vCPUs (Intel Xeon).", "melt, quench and vibrations of the glass with PET-MAD, 6 runs (108 atoms): 1,697 to 1,790 s each on 4 vCPUs (AMD EPYC).", "r²SCAN relaxation of the glass in our DFT code, 6 runs (108 atoms): 125 to 575 s each on 16 vCPUs (AMD EPYC).", "levels of the glass in our DFT code, once with HSE06 and twice with dielectric-dependent PBE0, 6 runs (108 atoms): 189 to 618 s each on 16 vCPUs (AMD EPYC, Intel Xeon).", "melt and quench of the insulator on the channel with PET-MAD, 10 runs (236 atoms): 1,163 to 2,434 s each on 16 vCPUs (AMD EPYC).", "r²SCAN relaxation of the stack in our DFT code, 10 runs (236 atoms): 237 to 800 s each on 16 vCPUs (AMD EPYC, Intel Xeon)."]}